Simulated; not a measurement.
{"formula": "Bi2Te2S", "space_group": "R-3m", "property": "barrier to an ion's migration", "of": {"ion": "Bi", "charge": 3, "mechanism": "vacancy", "path": "the easiest"}, "method": {"name": "HSE06 in a supercell, on paths from nudged elastic bands in the learned potential PET-MAD", "program": "The DFT code, with UPET 0.3.1 and ASE 3.30 for the paths", "known_error": "In our tests on 21 barriers of charged defects in insulators, nearly all of them vacancies, HSE06 missed the measured one by 0.16 eV on average and was too low in 17, where r²SCAN missed by 0.13 eV; none of those had a charge of over 2, for which supercells err more."}, "notes": ["The barrier is the least energy, above the lowest form of one isolated vacancy, at which the hops that were found join into an endless path. The energy to make the vacancy, its binding to other defects, and zero-point motion are left out.", "The potential's own values and the size corrections come from structures that the learned potential PET-MAD relaxed and DFT didn't. The potential was trained on r²SCAN, and has no notion of charge.", "Each energy has its own size correction, for the strain between the defect and its periodic copies, which the potential finds in a cell of 320 atoms. By a sum over point charges, the charge's interaction with its copies makes the barrier too high by about 0.7 eV divided by the static permittivity, which wasn't calculated.", "HSE06 samples the supercell's whole zone with a mesh of 4 k-points.", "Fixed settings of the search for hops, unless a run says otherwise: BFGS relaxes the defect's forms to 0.015 eV/Å or for 150 steps, whichever comes first. A band starts with 5 to 9 images between its ends, and has springs of 1 eV/Å² and the improved tangent. FIRE moves it to 0.3 eV/Å or for 25 steps, and then, with its top image climbing and looser limits for the others, to 0.04 eV/Å or for 80 steps. A band that passes a resting place is split there. A top image that hasn't settled is then moved on its own, by BFGS. A hop is given up if its ends relax to other places, if over 0.12 eV/Å is left on its top image, or if an atom jumps over 2.2 Å between images. In a larger cell BFGS relaxes each form and saddle to 0.01 eV/Å or for 110 steps, with a saddle kept from moving along its band. Any band still running 120 minutes into the search is stopped, and so is any relaxation at 180 minutes.", "Fixed settings of DFT's correction of a hop: it takes up to 10 quasi-Newton steps, which start from the potential's force constants and move no atom over 0.2 Å. They end once the next is predicted to change the energy by under 0.02 eV, or 0.06 after the last that is allowed, and that change is added. A saddle whose first forces reach 0.15 eV/Å (rms) is also tested by a step off it, if any step is left. HSE06 takes its own such steps after the semilocal functional's, from that one's geometry and force constants wherever it has settled the cell.", "The values leave out spin–orbit coupling.", "The remaining notes are on the crystal's structure and ground state.", "The ground state's two gaps alone don't show whether spin–orbit coupling has inverted the bands.", "Without spin–orbit coupling, the gap in r²SCAN+rVV10 of a compound of Pb, Bi or Po can be far wider than the real one, as it is in PbTe and Bi₂Te₃.", "With spin–orbit coupling a gap in r²SCAN+rVV10 is usually too narrow, unless the bands are inverted, so it needn't be nearer the real one than the gap without."], "caution": "Some of these results are doubtful; see the notes after them.", "values": {"barrier_eV": 1.34, "path_crosses_the_crystal": "in the ab plane", "hops_calculated_in_DFT": [{"between": "two Bi sites", "length_Å": 4.26, "direction": "along a", "saddle_above_the_lowest_form_eV": 1.34}], "neighbours_of_the_moving_ion": {"at_the_limiting_saddle": "1 S at 2.84 Å and 3 Te at 2.85 to 2.99 Å", "nearest_other_atom_there": "Bi at 3.56 Å", "nearest_S_there_had_they_not_moved": "2.44 Å", "nearest_S_when_it_is_on_its_lattice_site": "3 at 3.01 Å"}, "size_correction_in_the_barrier_eV": 0.03, "by_the_learned_potential_alone": {"barrier_eV": 1.32, "energies_along_the_limiting_hop_without_size_correction_eV": [0.0, 0.23, 0.93, 1.26, 1.29, 1.27, 0.93, 0.23, 0.0], "limiting_hop_bows_by_Å": 0.7}}, "structure": {"cell": {"a": 4.256, "c": 30.538}, "sites": [["Bi", "6c", 0, 0, 0.3901], ["Te", "6c", 0, 0, 0.2185], ["S", "3a", 0, 0, 0]], "relaxed_in": "r²SCAN+rVV10", "starting_structure": "a measured one from the Crystallography Open Database"}, "ground_state": {"method": "r²SCAN+rVV10", "program": "dft", "energy_above_hull_meV_per_atom": 0, "magnetic_order": "none"}, "notes_on_the_results": {"notes": ["The supercell has 80 atoms and repeats every 14.1 Å, with the crystal's lattice held. The vacancy is made by removing Bi³⁺, against a uniform background charge, so no polaron goes with it. A real vacancy may take a lower charge than that. The lattice is r²SCAN+rVV10's, and HSE06's own could give another barrier. Nothing is added to HSE06 for the dispersion forces that the ground state's method has. The potential has no notion of charge, so its own energies may be those of another charge.", "For comparison, r²SCAN+rVV10 by the DFT code puts the limiting saddle 1.39 eV above the same form of the vacancy, with the same correction for the cell's size, where HSE06 has 1.34.", "On the vacancy as r²SCAN+rVV10 had relaxed it, HSE06 found forces of 0.10 eV/Å (rms), and took 1 step, which moved atoms by up to 0.04 Å. On the saddle as r²SCAN+rVV10 had relaxed it, HSE06 found forces of 0.10 eV/Å (rms), and took 1 step, which moved atoms by up to 0.04 Å.", "To the potential this lattice is squeezed, with a mean pressure of 0.7 GPa, which can shift its own values.", "In the supercell the potential has 1.29 eV for the saddle that limits its own easiest path, and on the same structures, with no atom moved, a second potential, PET-OMat, has 1.28 eV.", "The search follows a limited number of forms and hops, and can miss a lower path. Of 3 candidate hops, 1 was followed to a saddle.", "The remaining notes are on the crystal's structure and ground state.", "Learned potentials relaxed some other structures of this formula and put them higher, and DFT didn't calculate them, so one may still be lower."]}, "run_times": {"this_property": ["HSE06 single point (5 atoms, 50 k-points): 9 s on 16 vCPUs (AMD EPYC).", "HSE06 single point, 4 runs (79 atoms, 4 k-points, charged cell): 1.9 to 2.3 min each on 32 vCPUs (AMD EPYC), summing to 8.5 min.", "r²SCAN+rVV10 single point (5 atoms, 50 k-points): 5 s on 4 vCPUs (AMD EPYC).", "r²SCAN+rVV10 single point, 4 runs (79 atoms, 4 k-points, charged cell): 19 to 26 s each on 16 vCPUs (AMD EPYC), summing to 89 s.", "The learned potential PET-MAD, relaxations and nudged elastic bands for a vacancy's hops (79 atoms, at least 1 path, minima and saddles relaxed again with 319 atoms): 1.7 min on 16 vCPUs (Intel Xeon).", "The learned potential PET-MAD, finite-difference Hessian to precondition DFT's steps, 2 runs (79 atoms): 65 s each on 4 vCPUs (AMD EPYC).", "Together these used 5.6 vCPU-hours."]}}